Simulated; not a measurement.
{"formula": "ScCr(BO3)2", "space_group": "R-3", "property": "electronic permittivity and Born charges", "method": {"name": "HSE06 perturbation theory, with the ions held, on the structure from r²SCAN+U (U = 1 eV on Cr), in its magnetic order", "program": "dft", "known_error": "In our tests of HSE06 on 15 magnetic insulators, beside four in which it gave no value or didn't finish, the electronic permittivity was typically 6% from the measured one, and no crystal's mean error was much over 10%, except in two compounds of Eu, whose values were 20 and 51% too high."}, "notes": ["The indices and the reflectance, at normal incidence, hold well below the gap and above the vibrations, and the polarisability is by Clausius and Mossotti's relation. A single permittivity is a mean over directions, and the single index and the reflectance follow from the mean electronic permittivity. The principal indices are listed lowest first, and the birefringence is their spread.", "Tensors have x along a and y in the plane of a and b, and a Born tensor is that of the atom at its site's listed position, with a row for each direction of the field.", "The structure's stability wasn't tested in HSE06.", "The remaining notes are on the crystal's structure and ground state.", "In our tests on oxides, the gap in r²SCAN with a U missed measured ones by 0.5 eV on average, and was about as often too wide as too narrow.", "r²SCAN+U can choose the wrong magnetic order, or give one to a crystal that really has none."], "caution": "The crystal's structure or ground state is in some doubt; see the notes after the results.", "values": {"electronic_permittivity": 3.7, "refractive_index": 1.92, "principal_refractive_indices": [1.861, 1.954, 1.954], "birefringence": 0.093, "reflectance_below_the_gap": 0.1, "electronic_polarisability_Å3_per_formula_unit": 10.6, "electronic_permittivity_tensor": [[3.82, 0, 0], [0, 3.82, 0], [0, 0, 3.46]], "born_charges_e": [{"site": "Sc", "mean": 4.05, "tensor": [[3.91, -0.01, 0], [0.01, 3.91, 0], [0, 0, 4.33]]}, {"site": "Cr", "mean": 3.35, "tensor": [[3.36, -0.05, 0], [0.05, 3.36, 0], [0, 0, 3.32]]}, {"site": "B", "mean": 2.34, "tensor": [[3.04, 0.12, 0], [-0.12, 3.04, 0], [0, 0, 0.94]]}, {"site": "O", "mean": -2.01, "tensor": [[-1.94, 0.27, 0.53], [0.33, -2.51, 0.37], [0.51, 0.3, -1.59]]}]}, "structure": {"cell": {"a": 4.669, "c": 14.843}, "sites": [["Sc", "3a", 0, 0, 0], ["Cr", "3b", 0, 0, 0.5], ["B", "6c", 0, 0, 0.2447], ["O", "18f", 0.0118, 0.3005, 0.2465]], "relaxed_in": "r²SCAN+U (U = 1 eV on Cr)", "starting_structure": "a calculated one, made by putting other elements into a structure from the Materials Project or the Crystallography Open Database and relaxing it with the learned potential PET-OMat"}, "ground_state": {"method": "r²SCAN+U", "program": "dft", "energy_above_hull_meV_per_atom": 2, "magnetic_order": "ferromagnetic", "kind_of_order_is_decided_in_this_method": false}, "notes_on_the_results": {"notes": ["The remaining notes are on the crystal's structure and ground state.", "The magnetic order is undecided, since the lowest states are too close to rank with confidence.", "The gap depends on the order: in r²SCAN+U and on the same k-points, another state, with opposed spins and no net moment, has a gap that is 0.33 eV wider."]}, "run_times": {"this_property": ["HSE06 single point (10 atoms, 25 k-points, spin-polarised): 9 s on 16 vCPUs (AMD EPYC).", "HSE06 DFPT permittivity and Born charges with their ground state (10 atoms, 25 k-points, further k-points of its own for the field's response, spin-polarised): 32 s on 16 vCPUs (AMD EPYC).", "Together these used 11 vCPU-minutes."]}}